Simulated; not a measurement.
{"formula": "Bi2PdZrO6", "space_group": "C2", "property": "point defect", "of": {"defect": "N on O's site", "site": ["O", "4c", 0.0864, 0.6979, 0.3004]}, "method": {"name": "r²SCAN supercell at one k-point, searched from several starting structures in PBEsol, corrected for its size, and set against HSE06's band edges", "program": "VASP 6.6.1, with our DFT code for the band edges and the permittivity, and pydefect 0.10.1 for the correction", "known_error": "Twenty-four acceptors' levels were 0.26 eV from measured ones on average, and mostly too deep; formation energies were 0.5 eV off for Schottky and Frenkel pairs, nearly all in halides, and a like calculation of neutral oxygen vacancies was 0.8 eV off."}, "notes": ["The band edges are HSE06's, by our DFT code, 2.6 eV apart. Aligned by the mean electrostatic potential, HSE06's valence-band top lies 0.71 eV below r²SCAN's, and its conduction-band bottom 0.50 eV above r²SCAN's, whose gap is 1.41 eV with the supercell's settings. These values leave out spin–orbit coupling, which narrows the ground state's gap by 0.09 eV. Unless it is said below, a deep level stays put while those edges move, so its depth changes by that edge's shift.", "Only the nearest neighbours are listed, so longer bonds may be left out.", "The remaining notes are on the crystal's structure and ground state.", "In our tests on compounds of Rh, Ir, Pd, Pt or Au with oxygen or a halogen, the gap in r²SCAN was typically 30 to 50% narrower than HSE06's, which may itself be too wide."], "caution": "Some of these results are doubtful; see the notes after them.", "structure": {"cell": {"a": 10.788, "b": 5.558, "c": 5.013, "beta": 109.64}, "sites": [["Bi", "4c", 0.2418, 0, 0.7317], ["Pd", "2a", 0, 0.9525, 0], ["Zr", "2b", 0, 0.4407, 0.5], ["O", "4c", 0.0864, 0.6979, 0.3004], ["O", "4c", 0.0894, 0.1953, 0.3003], ["O", "4c", 0.181, 0.3901, 0.813]], "relaxed_in": "r²SCAN", "starting_structure": "a calculated one from the Alexandria database"}, "values": {"stable_charges": null, "transition_levels": null, "formation_energy_with_fermi_level_at_valence_band_top_eV": null, "formation_energy_with_fermi_level_in_mid_gap_eV": null}, "ground_state": {"method": "r²SCAN", "program": "our DFT code", "energy_above_hull_meV_per_atom": 109, "magnetic_order": "none"}, "notes_on_the_results": {"notes": ["Charges from +3 to −1 were calculated, in a supercell of 60 atoms whose images lie 10.0 Å apart. There, at one mean-value k-point, away from Γ, VASP relaxed 17 defect structures with PBEsol, and then, with r²SCAN, the best at each charge that the defect held. A relaxation stops, often at its first step in the second functional, once it is predicted to gain under 4 meV more in the first or 8 meV in the second, and that gain is counted. One that runs out of steps may have up to 50 meV left. The size correction (after Kumagai and Oba) uses a static permittivity of 28 to 106 by axis. Of three sites it is on the one that is lowest at a charge of −1, by 0.18 and 0.50 eV in PBEsol. Its other charges were started only there, and on another site its levels may differ.", "The defect's levels aren't settled, since at a charge of +3 and +2 the whole cell rearranged. Started from the same rearrangement, the perfect supercell gains nothing that matters in PBEsol, so the rearrangement is the defect's own, and reaches too far for this cell.", "The study goes on without counting those runs of the defect, so none of the numbers below is settled. That leaves no calculated state at a charge of +3 and +2, though one there may be stable. It may lie far lower, so any formation energy below may be far too high, and any charge beyond those that were calculated is a guess. As the Fermi level rises through the gap, the defect's charge goes from +1 to 0, then −1. (+1/0) lies 0.11 eV above the valence-band top and 2.50 eV below the conduction-band bottom. (0/−1) lies 0.96 eV above the valence-band top and 1.66 eV below the conduction-band bottom. A missing state could only deepen the acceptor level.", "At a charge of −1, it has 1 Pd at 2.03 Å, 1 Zr at 2.14 Å and 2 Bi at 2.22 to 2.46 Å, where O had 1 Pd at 2.05 Å, 1 Zr at 2.13 Å and 1 Bi at 2.21 Å. At a charge of 0, with one unpaired electron and 68% of the atoms' spin on one N and one Pd, it has 1 Pd at 1.94 Å, 1 Zr at 2.22 Å and 1 Bi at 2.28 Å, where O had 1 Pd at 2.05 Å, 1 Zr at 2.13 Å and 1 Bi at 2.21 Å. At a charge of +1, it has 1 O at 1.42 Å, 1 Pd at 1.99 Å and 1 Zr at 2.29 Å, where O had 1 Pd at 2.05 Å, 1 Zr at 2.13 Å and 1 Bi at 2.21 Å (of which 1 Bi is now 2.43 Å away), and lies 0.3 Å off the site, and one O atom has moved 1.2 Å towards the defect's site.", "Formation energy, not settled: 3.31 eV with the Fermi level in mid-gap (3.55 eV at the valence-band top and 2.00 eV at the conduction-band bottom), under the conditions of growth that favour the defect most, with chemical potentials, counted from the elements at 0 K, of −1.03 eV for N and −1.28 eV for O, in equilibrium with N₂ gas at 1000 K and 1 bar, elemental Pd, solid Bi₂PdO₄ from the Materials Project and solid Bi₂O₃ from the Materials Project. These energies put the crystal 109 meV per atom above its competing phases of other formulas, so it is taken as level with them, which narrows the chemical potentials' range or fixes them.", "At a charge of 0 the defect can capture an electron from the conduction-band bottom, which frees 1.66 eV. Its luminescence isn't settled, since its levels aren't, so these numbers are only for information. The atoms then move, by 3.0 amu^½ Å in mass-weighted distance, and give 0.66 eV to phonons, so the emission peaks at 1.00 eV. Of that relaxation, 0.25 eV is the correction for the cell's size, mostly for the ions' polarisation beyond it. The motion and its forces are only those within the cell. By the forces that set off that motion, the phonons' mean energy is 50 meV, and so the Huang–Rhys factor is 13. That makes the band 0.43 eV wide at half its height in the cold, and 0.50 eV at 300 K. The two states' parabolas cross 0.38 eV up, which is the classical barrier to capture without light. Any error in HSE06's gap passes into these energies.", "At a charge of +3 and +2 at least one starting structure didn't settle, or rearranged the whole cell, and is left out. (+1/0) lies inside r²SCAN's own valence band, and is in the gap only if it really stays put while that edge moves to HSE06's.", "These further numbers aren't settled. States at a charge of +3 and +2 aren't counted, since the whole cell rearranged. If they are counted, then by r²SCAN's own states, at +3, +2, +1, 0 and −1, (+3/+2) lies 0.60 eV above the valence-band top, and (+2/0) lies 0.94 eV above the valence-band top."]}, "run_times": {"this_property": ["Our DFT code, r²SCAN single point (10 atoms, 72 k-points): 8 s on 4 vCPUs (Intel Xeon).", "Our DFT code, HSE06 single point with band energies (10 atoms, 135 k-points, bands at 6 k-points): 1.9 min on 16 vCPUs (AMD EPYC).", "Our DFT code, r²SCAN single point with band energies (10 atoms, 135 k-points, bands at 4 k-points): 17 s on 4 vCPUs (Intel Xeon).", "Our DFT code, r²SCAN DFPT Γ-point phonons, permittivity and Born charges with their ground state (10 atoms, 120 k-points, further k-points of its own for the field's response): 79 s on 16 vCPUs (AMD EPYC).", "Our DFT code, r²SCAN DFPT Γ-point phonons with their ground state (10 atoms, 480 k-points): 2.1 min on 16 vCPUs (Intel Xeon).", "pydefect, finite-size charge corrections, 26 runs: 2 to 4 s each on 4 vCPUs (AMD EPYC), summing to 66 s.", "Its runs, timed or not, include those on the perfect crystal, and any on an element, but not those behind its hull of competing phases."]}}